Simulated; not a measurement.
{"formula": "C9H14F6N3P", "space_group": "P-1", "property": "spin–orbit splittings at the band edges", "method": {"name": "r²SCAN with spin–orbit coupling", "program": "dft", "known_error": "In our tests on 11 semiconductors with no atom heavier than tellurium, r²SCAN's split-off energies were typically 5% under the measured ones (in Carrier and Wei, arXiv:cond-mat/0403409), while its gaps are usually too narrow, and its spin splittings have had only one test against measurement (Sakano et al., arXiv:1205.3005)."}, "notes": ["The bands, and so the gap, were made self-consistent with spin–orbit coupling, with no atom moved.", "The crystal has an inversion, which with time reversal keeps every level twofold, so no band's spins are split.", "Coordinates of k are in the reciprocal axes of the conventional cell.", "The remaining notes are on the crystal's structure and ground state.", "In a crystal of molecules, the gap in r²SCAN+rVV10 was typically 35 to 45% narrower than by G₀W₀ in our tests."], "structure": {"cell": {"a": 8.34, "b": 8.661, "c": 9.305, "alpha": 74.78, "beta": 66.64, "gamma": 77.41}, "sites": [["C", "2i", 0.0921, 0.2022, 0.2786], ["C", "2i", 0.0773, 0.8547, 0.6288], ["C", "2i", 0.1213, 0.2489, 0.1005], ["C", "2i", 0.3043, 0.2986, 0.0032], ["C", "2i", 0.2977, 0.5012, 0.7553], ["C", "2i", 0.3054, 0.4918, 0.6092], ["C", "2i", 0.3494, 0.2424, 0.7408], ["C", "2i", 0.358, 0.262, 0.4691], ["C", "2i", 0.385, 0.0654, 0.7766], ["H", "2i", 0.0236, 0.3497, 0.0797], ["H", "2i", 0.1041, 0.1477, 0.0609], ["H", "2i", 0.0955, 0.3058, 0.3234], ["H", "2i", 0.1929, 0.1053, 0.3014], ["H", "2i", 0.2625, 0.1776, 0.5089], ["H", "2i", 0.2779, 0.6025, 0.8099], ["H", "2i", 0.2866, 0.0117, 0.7628], ["H", "2i", 0.2899, 0.5835, 0.5103], ["H", "2i", 0.324, 0.4021, 0.0374], ["H", "2i", 0.3358, 0.3601, 0.376], ["H", "2i", 0.382, 0.0216, 0.8981], ["H", "2i", 0.4081, 0.2009, 0.016], ["H", "2i", 0.491, 0.1991, 0.4253], ["H", "2i", 0.5148, 0.0271, 0.6934], ["P", "2i", 0.1751, 0.7282, 0.1748], ["N", "2i", 0.2145, 0.8966, 0.5576], ["N", "2i", 0.325, 0.3454, 0.835], ["N", "2i", 0.3378, 0.3307, 0.6029], ["F", "2i", 0.0256, 0.8707, 0.1437], ["F", "2i", 0.0654, 0.5955, 0.1746], ["F", "2i", 0.0743, 0.7118, 0.3653], ["F", "2i", 0.2784, 0.7418, 0.9837], ["F", "2i", 0.2876, 0.8602, 0.1733], ["F", "2i", 0.3271, 0.5851, 0.2052]], "relaxed_in": "r²SCAN+rVV10", "starting_structure": "a measured one from the Crystallography Open Database"}, "values": {"r²SCAN_gap_without_the_coupling_eV": 4.85, "r²SCAN_gap_with_the_coupling_eV": 4.85, "valence_top_at": "zone-boundary point k = (0, 0.5, 0.5)", "conduction_bottom_at": "zone-boundary point k = (0, 0, 0.5)", "valence_spin_splitting_meV": 0, "valence_spin_splitting_coefficient_α_eV_Å": 0, "conduction_spin_splitting_meV": 0, "conduction_spin_splitting_coefficient_α_eV_Å": 0}, "ground_state": {"method": "r²SCAN+rVV10", "program": "dft", "energy_above_hull_meV_per_atom": 149, "magnetic_order": "none"}, "notes_on_the_results": {"notes": ["Without the coupling, neither edge is a threefold level that lies clear of the other bands, so no split-off energy is given.", "The remaining notes are on the crystal's structure and ground state.", "Its volume ends 9% smaller than in the measured structure from which it began. The calculation leaves out thermal and zero-point expansion."]}, "run_times": {"this_property": ["r²SCAN single point, 2 runs (66 atoms): 16 s (3×3×3 k-mesh) and 37 s (80 k-points) on 16 vCPUs (Intel Xeon).", "r²SCAN single point with band energies, 2 runs (66 atoms, 3×3×3 k-mesh): 21 s (bands at 96 k-points) and 27 s (bands at 29 k-points) on 16 vCPUs.", "r²SCAN+SOC single point with band energies (66 atoms, 3×3×3 k-mesh, with a search for the band edges over many further k-points): 45 s on 16 vCPUs (Intel Xeon).", "Together these used 39 vCPU-minutes."]}}